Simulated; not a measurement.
{"formula": "Bi6NpO12", "space_group": "R-3", "property": "magnetic ground state among collinear orders", "method": {"name": "r²SCAN+U (U = 1 eV on Np)", "program": "dft", "known_error": "Our tests don't give its error for the magnetic order of a compound of Np or Pu, and it can choose the wrong order, or give one to a crystal that really has none."}, "notes": ["The moments are spins alone, and a site's is that within a sphere whose radius is about 0.4 of its atom's shortest bond.", "A label such as O1 counts that element's sites, in the structure's order.", "The values with spin–orbit coupling rest on a further run, with no atom moved and the spins started along c. All the others leave it out. A small change in an actinide's spin doesn't show that the coupling matters little.", "The moments on neptunium are the spins alone, without the orbital moment, which opposes the spin and is usually as large or larger. The real moments on neptunium, and their order, may be quite different, or they may vanish.", "With spin–orbit coupling a gap in r²SCAN+U is usually too narrow, so it needn't be nearer the real one than the gap without."], "caution": "Some of these results are doubtful; see the notes after them.", "structure": {"cell": {"a": 10.582, "c": 9.567}, "sites": [["Bi", "18f", 0.0444, 0.2345, 0.6563], ["Np", "3a", 0, 0, 0], ["O", "18f", 0.0389, 0.1773, 0.8779], ["O", "18f", 0.0376, 0.1961, 0.385]], "relaxed_in": "r²SCAN+U (U = 1 eV on Np)", "starting_structure": "a calculated one from the Alexandria database"}, "values": {"magnetic_order": "ferromagnetic", "kind_of_order_is_decided_in_this_method": false, "net_moment_μB_per_formula_unit": 1.0, "magnetisation_T": 0.038, "site_moments_μB": {"Np": 1.07, "O1": -0.05}, "with_spin_orbit": {"sizes_of_spin_moments_μB": {"Np": 0.99}, "net_spin_moment_μB_per_formula_unit": 0.95}, "without_it_on_the_same_k_points": {"sizes_of_spin_moments_μB": {"Np": 1.07}, "net_spin_moment_μB_per_formula_unit": 1.0}, "list_of_orders": [{"order": "parallel spins", "energy_meV_per_magnetic_atom": 0}, {"order": "spins opposed in 1/3 of the Np–Np pairs at 6.89 Å", "energy_meV_per_magnetic_atom": 0.0}, {"order": "spins opposed in 2/3 of the Np–Np pairs at 6.89 Å", "energy_meV_per_magnetic_atom": 0.1}, {"order": "spins opposed in all of the Np–Np pairs at 6.89 Å", "energy_meV_per_magnetic_atom": 0.1}]}, "ground_state": {"method": "r²SCAN+U", "program": "dft", "energy_above_hull_meV_per_atom": 0}, "notes_on_the_results": {"notes": ["By their coarse meshes of k-points, the list's energies can be several meV off.", "The lowest orders that were compared lie within 1 meV per magnetic atom of each other, so in this method the crystal would order only below about 10 K, if at all, unless other pairs of spins couple more strongly.", "The magnetic order is undecided, since the lowest states are too close to rank with confidence. One of them has opposed spins and no net moment, and the values are for another.", "This is the lowest state found from five collinear starts. The list's distances and energies, per Np, are from rougher runs with fewer k-points, on the structure relaxed from parallel spins. With the full k-points, and relaxed only where that promised a gain, the best other state lies 0.1 meV per Np higher. In the rougher runs, an opposed order at +0.1 meV per Np has a gap in r²SCAN+U that is 0.05 eV wider than parallel spins'. The list leaves out the state without moments, which lies at +922.", "The electrons with a U may settle in several states, and this is the lowest that a search found in this cell."]}}